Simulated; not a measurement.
{"formula": "InBr3", "space_group": "C2/m", "property": "a structure, formation energy and energy above competing phases from up to four learned potentials", "method": {"name": "a look by learned potentials, starting from the crystal as relaxed in r²SCAN+rVV10", "program": "UPET 0.3.1; MACE 0.3.16; ASE 3.30", "run_in": "the learned potential PET-MAD", "as_run": ["Learned potentials relaxed the crystal again, with its symmetry kept, so the structure and all values here come from their relaxations and not from DFT's. They give no moments and no gap. This is PET-MAD's structure."], "in_general": "Up to four learned potentials, and not DFT, relax the crystal, its elements and its likeliest competing phases: PET-MAD 1.6 and PET-OMATPES, which learned r²SCAN, and PET-OMat and MACE-MPA-0, which learned PBE. The first that suits it gives the values. None has dispersion or tells magnetic orders apart. For nine in ten dense, nonmagnetic crystals, volume was within 1% of r²SCAN's, and energy above competing phases within 25 meV per atom. ASE relaxes each structure, and our own scripts compare their energies. A gas is taken as a solid, with a fixed correction to r²SCAN's gas in the potentials that learned that functional.", "caveats": ["This crystal's bonds form no network in three dimensions. If its parts are held together only weakly, the volume can be far off, since the energy then changes little with the gaps between them and no potential has dispersion."]}, "notes": ["potential | learned from | space group | volume (Å³ per atom) | formation energy (eV per atom) | height above the lowest mixture (meV per atom)", "Fixed settings of the potentials' relaxations of a crystal and its competing phases, unless a run says otherwise: BFGS moves the atoms and the cell together, in steps of up to 0.15 Å, until the forces are under 0.003 eV/Å or ten energies in a row lie within 0.04 meV per atom. It stops after 300 steps, or fewer in a cell of over 20 atoms, and has then settled only if its energy moved by under 2 meV per atom in the last fifth of those steps."], "caution": "Some of these results are doubtful; see the notes after them.", "values": {"volume_in_a_learned_potential_at_its_own_relaxed_structure_in_Å³_per_atom": 32.68, "formation_energy_in_a_learned_potential_at_its_own_relaxed_structures_in_eV_per_atom": -1.017, "energy_above_competing_phases_in_a_learned_potential_at_its_own_relaxed_structures_in_meV_per_atom": -178}, "structure": {"cell": {"a": 6.729, "b": 11.648, "c": 6.683, "beta": 109.16}, "sites": [["In", "4g", 0, 0.1665, 0], ["Br", "4i", 0.2321, 0, 0.2477], ["Br", "8j", 0.2474, 0.173, 0.7556]], "relaxed_in": "r²SCAN+rVV10", "starting_structure": "a measured one from the Crystallography Open Database"}, "notes_on_the_results": {"notes": ["Learned potentials relaxed the crystal again, with its symmetry kept, so the structure and all values here come from their relaxations and not from DFT's. They give no moments and no gap. This is PET-MAD's structure.", "Relaxed InBr₃: space group C2/m, 8 atoms in the primitive cell, 32.68 Å³ per atom, 4.50 g/cm³", "{\"group\": \"C2/m\", \"cell\": {\"a\": 6.821, \"b\": 11.802, \"c\": 6.857, \"beta\": 108.71}, \"sites\": [[\"In\", \"4g\", 0, 0.1666, 0], [\"Br\", \"4i\", 0.2225, 0, 0.2402], [\"Br\", \"8j\", 0.2472, 0.1762, 0.7625]]}", "Neighbours: In has 6 Br at 2.70 Å [InBr₆ octahedron, angles 86 to 93°]. Br1 has 2 In at 2.70 Å (94° apart). Br2 has 2 In at 2.70 Å (94° apart). The shortest In–In distance is 3.93 Å.", "The strongest bonds, judged by their lengths, form layers, and the shortest contact between those is Br–Br at 4.01 Å.", "PET-MAD | r²SCAN | C2/m | 32.68 | −1.017 | −178", "PET-OMATPES | r²SCAN | C2/m | 33.05 | −1.025 | −176", "PET-OMat | PBE | C2/m | 37.73 | −0.852 | −129", "MACE-MPA-0 | PBE | C2/m | 37.82 | −0.845 | −129", "Each potential's energies are on its own scale. It relaxed the elements too, and the listed phases that were likeliest to compete: 3 compounds of other formulas. In PET-MAD the energy above these competing phases is −178 meV per atom, which is the height above the mixture.", "In each potential, the lowest mixture is 62% InBr₄ (from Alexandria, space group C2/m) and 38% InBr₂ (from the Materials Project, space group Pnna), by atoms.", "In PET-OMat and MACE-MPA-0, which learned PBE, the volume is at least 14% larger than in PET-MAD and PET-OMATPES, which learned r²SCAN, where about 2% is usual. This crystal's bonds form no network in three dimensions. If its parts are held together only weakly, the volume can be far off, since the energy then changes little with the gaps between them and no potential has dispersion.", "Relaxing the crystal took 17 steps in PET-MAD, 16 steps in PET-OMATPES (from PET-MAD's result), 29 steps in PET-OMat and 28 steps in MACE-MPA-0."]}, "run_times": {"this_calculation": ["The learned potentials MACE-MPA-0, PET-MAD, PET-OMat and PET-OMATPES, relaxation in each, 8 runs: from 23 s (8 atoms) to 63 s (36 atoms) on 4 vCPUs, summing to 4.6 min."]}}